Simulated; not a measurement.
{"formula": "KLi2ScCl6", "space_group": "R3", "property": "Bader charges", "method": {"name": "r²SCAN, with Bader's analysis of the density", "program": "our DFT code", "known_error": "In our tests on over 100 crystals, our DFT code's and VASP's mean charges of an element differed by 0.01 e in the median, and by about 0.3 e at most, in perchlorates, where our DFT code's match a calculation with all the electrons."}, "notes": ["A Bader charge is not an oxidation state: in a salt it's usually smaller, and in an alloy it also counts how the atoms share the space.", "Our own script averages the atoms' charges, and gives any maximum of the density on a bond between two like atoms of a non-metal or metalloid to those atoms.", "The remaining notes are on the crystal's structure and ground state.", "The gap of a halide in r²SCAN is typically 25 to 35% too narrow, by our tests."], "structure": {"cell": {"a": 6.68, "c": 18.398}, "sites": [["K", "3a", 0, 0, 0], ["Li", "3a", 0, 0, 0.2056], ["Li", "3a", 0, 0, 0.717], ["Sc", "3a", 0, 0, 0.5209], ["Cl", "9b", 0.0063, 0.3486, 0.1179], ["Cl", "9b", 0.0888, 0.7406, 0.2742]], "relaxed_in": "r²SCAN", "starting_structure": "a calculated one from the Alexandria database"}, "values": {"mean_charges_e": {"K": 0.86, "Li": 0.92, "Sc": 2.03, "Cl": -0.79}, "mean_basin_volumes_Å3": {"K": 20.5, "Li": 3.9, "Sc": 9.8, "Cl": 32.9}}, "ground_state": {"method": "r²SCAN", "program": "our DFT code", "energy_above_hull_meV_per_atom": 36, "magnetic_order": "none"}, "run_times": {"this_property": ["Our DFT code, r²SCAN single point with Bader charges (10 atoms, 196 k-points): 20 s on 4 vCPUs (Intel Xeon)."]}}